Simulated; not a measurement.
{"formula": "MgZr6O12", "space_group": "R-3", "property": "relaxed structure and formation energy", "method": {"name": "r²SCAN", "program": "dft", "known_error": "On oxides and halides in our tests, it missed measured formation enthalpies by 0.07 eV per atom and volumes by 1% on average. Its competing phases and elements may have used any of our builds. Put on one zero, their energies agreed within 0.13 meV per atom in nine of ten, but about one magnetic run in fifty ended in another state."}, "notes": ["A learned potential took the relaxation's first steps, and DFT finished it. No distortion of lower symmetry was looked for, except any that an order of spins or orbitals brings, so the crystal may be unstable against one.", "The hull is built from a list of measured and predicted phases of these elements, in the same method. Most of those were relaxed by a learned potential and then loosely by DFT, which in a few left the potential's cell as it was.", "In our tests the cohesive energies of 22 transition metals missed by 0.4 eV per atom on average, and a compound carries its elements' errors in proportion.", "The states at the Fermi level are averaged over about 0.1 eV.", "A label such as O1 counts that element's sites, in the structure's order.", "The formation energy is relative to hcp Mg, ω-Zr (lower in r²SCAN than its usual form) and O₂ molecules.", "Our list of phases has no other structure of this formula, so none was compared.", "Without a U, r²SCAN can turn an insulating oxide or halide with moments into a metal.", "r²SCAN can give a metal moments that are too large, or that the real one lacks, and can choose the wrong order."], "structure": {"cell": {"a": 9.444, "c": 8.666}, "sites": [["Mg", "3a", 0, 0, 0], ["Zr", "18f", 0.0525, 0.2652, 0.6516], ["O", "18f", 0.0369, 0.2124, 0.3908], ["O", "18f", 0.0369, 0.2104, 0.8888]], "relaxed_in": "r²SCAN", "before_relaxation": {"source": "a calculated one from the Alexandria database", "space_group": "R-3", "cell": {"a": 9.554, "c": 8.749}, "sites": [["Mg", "3a", 0, 0, 0], ["Zr", "18f", 0.0528, 0.2654, 0.6506], ["O", "18f", 0.0374, 0.2125, 0.3906], ["O", "18f", 0.0375, 0.2106, 0.8892]]}}, "values": {"formation_energy_eV_per_atom": -3.507, "energy_above_hull_meV_per_atom": 66, "cohesive_energy_eV_per_atom": 7.19, "band_gap_eV": 0.0, "states_at_fermi_level_per_eV_per_atom": 0.2, "unenhanced_sommerfeld_coefficient_mJ_per_K2_per_mol_of_atoms": 0.46, "density_g_per_cm3": 5.68, "volume_Å3_per_atom": 11.74, "magnetic_order": "ferromagnetic", "kind_of_order_is_decided_in_this_method": true, "net_moment_μB_per_formula_unit": 1.93, "dimensions_of_bonding": 3, "is_polar": false, "nearest_neighbours_Å": {"Mg–O": 2.08, "Zr–O": 2.08}, "neighbours": {"Mg": "6 O at 2.08 Å [MgO₆ octahedron, angles 80 to 100°]", "Zr": "7 O at 2.08 to 2.37 Å", "O1": "4 Zr at 2.10 to 2.30 Å", "O2": "1 Mg at 2.08 Å and 3 Zr (1 at 2.08, 1 at 2.11 and 1 at 2.37 Å)"}, "shortest_distances_of_other_pairs_Å": {"Zr–Zr": 3.36, "Mg–Zr": 3.37}, "lowest_mixture_of_other_formulas": [{"formula": "ZrO2", "space_group": "P2_1/c", "share_of_atoms": 0.789, "formation_energy_eV_per_atom": -3.742, "structure_is_from": "the Materials Project"}, {"formula": "MgO", "space_group": "Fm-3m", "share_of_atoms": 0.105, "formation_energy_eV_per_atom": -2.973, "structure_is_from": "the Materials Project"}, {"formula": "ZrO", "space_group": "P-62m", "share_of_atoms": 0.105, "formation_energy_eV_per_atom": -2.905, "structure_is_by_analogy": true}], "energy_above_that_mixture_meV_per_atom": 66}, "notes_on_the_results": {"notes": ["Through its 6 O, Mg shares edges with 6 Zr, and corners with 6 Zr. Through its 7 O, Zr shares edges with 1 Mg and 8 Zr, and corners with 1 Mg and 2 Zr.", "Its Fermi level lies about 0.5 eV above a gap of about 4.0 eV, with 2 electrons between them for every 19 atoms."]}, "run_times": {"relaxation_and_ground_state": ["The learned potential PET-MAD, first guess at the structure, which DFT may not use (19 atoms): 12 s on 4 vCPUs (Intel Xeon).", "r²SCAN single point, 2 runs (19 atoms): 7 s (100 k-points, light settings) and 12 s (54 k-points, spin-polarised) on 4 vCPUs (AMD EPYC).", "r²SCAN single point, 8 runs: from 6 s to 26 s (both of those: 19 atoms, 100 k-points, spin-polarised, light settings) on 16 vCPUs (AMD EPYC), summing to 1.7 min.", "r²SCAN relaxation, 2 runs (19 atoms, 160 k-points): 16 s (spin-polarised, 5 steps) and 20 s (8 steps) on 16 vCPUs (AMD EPYC).", "r²SCAN single point with band energies, 2 runs (19 atoms, 448 k-points, spin-polarised): 24 s (bands at 25 k-points) and 35 s (bands at 202 k-points) on 16 vCPUs (AMD EPYC).", "Together these used 54 vCPU-minutes."]}}